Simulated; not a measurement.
{"formula": "Ag2VF8", "space_group": "C2/m", "property": "magnetocrystalline anisotropy and orbital moments", "method": {"name": "r²SCAN with spin–orbit coupling, by second variation with a local stand-in for r²SCAN's exchange–correlation kernel in the spins' response", "program": "dft", "known_error": "On 20 ferromagnetic metals in our tests, given their measured structures and orders, it had the measured easy direction for 15 and the anisotropy constant within a factor of two for 10, but another order can reverse its sign."}, "notes": ["These values belong to the calculated collinear order, which may well not be the real one, and another order would have others.", "The finest k-mesh has 2,304 points, with 89 empty bands and a smearing of 0.1 eV.", "An element's sites are numbered as they come in the structure.", "The remaining notes are on the crystal's structure and ground state.", "Without a U, r²SCAN+rVV10 can turn an insulating oxide or halide with moments into a metal.", "r²SCAN+rVV10 can give a metal moments that are too large, or that the real one lacks, and can choose the wrong order."], "caution": "The crystal's structure or ground state is in some doubt; see the notes after the results.", "values": {"anisotropy_constant_MJ_per_m3": null}, "structure": {"cell": {"a": 9.34, "b": 7.376, "c": 4.392, "beta": 105.76}, "sites": [["Ag", "4i", 0.3576, 0, 0.6768], ["V", "2a", 0, 0, 0], ["F", "4i", 0.1196, 0, 0.7487], ["F", "4i", 0.392, 0, 0.2007], ["F", "8j", 0.1145, 0.1713, 0.2353]], "relaxed_in": "r²SCAN+rVV10", "starting_structure": "a calculated one from the Alexandria database"}, "ground_state": {"method": "r²SCAN+rVV10", "program": "dft", "energy_above_hull_meV_per_atom": 41, "magnetic_order": "ferromagnetic", "kind_of_order_is_decided_in_this_method": false}, "notes_on_the_results": {"notes": ["None of the figures below is given as a value, since it is an oxide or a halide that comes out as a metal, which is often false and then spoils the anisotropy.", "Spin–orbit coupling is added to the collinear state by second variation. In r²SCAN the spin moments within atomic spheres are Ag 0.31, F2 0.17 μB. The net spin moment gives μ₀M = 0.08 T.", "The easiest direction comes out as [0.02 0 1]. Spins along [201] cost 0.293 meV per magnetic atom more, and along b, the hardest, 0.577. The barrier between the first two is K = 0.64 MJ/m³.", "Orbital moments within atomic spheres, in second variation, with the spins along [0.02 0 1] and then along [201], and positive where parallel to the atom's spin: Ag 0.021 and 0.073; F2 0.000 and −0.008 μB.", "The remaining notes are on the crystal's structure and ground state.", "The crystal's relaxation moved far from the starting structure.", "The magnetic order is undecided, since the lowest states are too close to rank with confidence."]}, "run_times": {"this_property": ["r²SCAN single point with force-theorem magnetic anisotropy, 2 runs (11 atoms, 288 k-points, spin-polarised): 43 s and 2.7 min (2,304-point k-mesh for the non-self-consistent bands) on 16 vCPUs (AMD EPYC).", "pymatgen, Ewald sums of magnetic dipoles: 1 s on 4 vCPUs (AMD EPYC).", "Together these used 54 vCPU-minutes."]}}